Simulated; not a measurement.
{"series": "Wet etching of Si(OH)₃–OH, with 3 further water molecules", "what_changes": "the etchant", "about": "These values are gathered from the members' own records, and the series may have further members that aren't given here. A pair of members is compared in the methods that have both. The methods disagree on it if two put it in opposite orders, each by more than any stated margin, and it's otherwise too close to tell if one is within that margin. Signs are counted likewise. A percentage is null where the mean size is within the margin. Agreement between methods doesn't show that they're right.", "quantities": [{"quantity": "the free-energy barrier at 25 °C, in kJ/mol, as the largest rise from the separate reactants, their complex or an intermediate", "methods_and_checks": ["Each cluster is a free molecule, whose name gives the bond that breaks after a dash, or as atoms 1 and 2 of its SMILES, and one step's rate isn't a film's etch rate. The functionals' values are def2-TZVPD single points by PySCF 2.15.1, in SMD water unless another continuum is named, on B3LYP-D4's structures, which a learned potential proposed, and with B3LYP-D4's vibrations. Any CCSD(T) is Psi4 1.11's DLPNO, with MP2's correction to the basis limit and ωB97M-V's solvation. The separate reactants are the cluster alone, and the etchant with its waters, each at 1 mol/L but for water, which is pure. Every method's barrier is along the path whose top is the lowest found by ωB97M-V, though it may start from a minimum beside that path, and every method's highest free energy is on that same path, which needn't be the lowest by the other methods. These calculations missed their check against measurements. ωB97M-V's barriers are 13 kJ/mol (17%) off on average for molecules in water, and order 49 of 53 clearly different pairs rightly, but its differences are about as far off as the measured ones are large. Against films' etch rates it's 27 kJ/mol (30%) off for Si, Ge and their compounds, and 44 (54%) too low for metals' oxides. It orders only 24 of 35 clear pairs of films rightly, and wrongly makes nitride faster than silica in dilute HF, and Ge slower than Si in H₂O₂.", {"for": ["OH⁻", "H₃O⁺ (hydrolysis)", "water, helped by HF", "water, helped by F⁻", "water, helped by H₃PO₄", "water, helped by H₂PO₄⁻", "water, helped by H₂SO₄", "water, helped by NH₃", "water, helped by NH₄⁺", "water, helped by ethylenediamine", "OH⁻ with N(CH₃)₄⁺", "water, helped by acetic acid"], "about": "Water's own path also runs in such a bath, so a barrier above water's doesn't mean that this etchant slows the step."}, {"for": ["H₃O⁺ (hydrolysis)"], "about": "H₃O⁺ has to stay beside the bond, and one of its own few waters attacks, so its barrier is probably higher than in a bath. "}, {"for": ["two HF", "HF with H₃O⁺", "F⁻ with NH₄⁺", "HF₂⁻ with NH₄⁺", "HF with HCl", "HF with acetic acid", "HF with H₃PO₄", "H₃PO₄ with H₃O⁺", "H₂SO₄", "water, helped by H₂SO₄", "HCl", "OH⁻ with N(CH₃)₄⁺"], "about": "The etchant's parts start together, and the cost of bringing them together from a dilute bath is left out."}], "members": [{"member": "water", "note": "Associative.", "ωB97M-V": 93.1, "PBE0-D3(BJ)": 88.0, "r²SCAN-D4": 80.0, "LC-ωPBE-D3(BJ)": 92.5, "CCSD(T)": 101.2, "ωB97M-V in C-PCM": 98.7}, {"member": "OH⁻", "note": "Associative.", "ωB97M-V": 49.4, "PBE0-D3(BJ)": 54.1, "r²SCAN-D4": 51.3, "LC-ωPBE-D3(BJ)": 49.8, "CCSD(T)": 51.5, "ωB97M-V in C-PCM": 48.3}, {"member": "H₃O⁺ (hydrolysis)", "note": "Associative.", "PBE0-D3(BJ)": 68.3, "r²SCAN-D4": 64.9, "LC-ωPBE-D3(BJ)": 69.1, "CCSD(T)": 72.2, "ωB97M-V in C-PCM": 64.9}, {"member": "HF", "note": "Associative.", "ωB97M-V": 64.0, "PBE0-D3(BJ)": 66.2, "r²SCAN-D4": 57.3, "LC-ωPBE-D3(BJ)": 68.7, "CCSD(T)": 72.3, "ωB97M-V in C-PCM": 70.6}, {"member": "F⁻", "note": "Associative.", "ωB97M-V": 75.6, "PBE0-D3(BJ)": 72.2, "r²SCAN-D4": 61.9, "LC-ωPBE-D3(BJ)": 82.8, "CCSD(T)": 78.6, "ωB97M-V in C-PCM": 66.3}, {"member": "HF₂⁻", "note": "Associative.", "ωB97M-V": 58.9, "PBE0-D3(BJ)": 58.7, "LC-ωPBE-D3(BJ)": 65.2, "CCSD(T)": 69.6, "ωB97M-V in C-PCM": 56.3}, {"member": "two HF", "note": "Associative. Its zero leaves out the coming together of HF and HF from a dilute bath, whose free energy is +4 kJ/mol by ωB97M-V at 1 mol/L, from three waters round each.", "ωB97M-V": 55.6, "PBE0-D3(BJ)": 58.3, "r²SCAN-D4": 49.5, "LC-ωPBE-D3(BJ)": 60.2, "CCSD(T)": 64.9, "ωB97M-V in C-PCM": 62.6}, {"member": "H₂F₃⁻", "note": "Associative. Its record lists a doubt.", "ωB97M-V": 45.7, "PBE0-D3(BJ)": 54.4, "LC-ωPBE-D3(BJ)": 54.7, "CCSD(T)": 48.3, "ωB97M-V in C-PCM": 51.9}, {"member": "HF with H₃O⁺", "note": "Associative. Its zero leaves out the coming together of HF and H₃O⁺ from a dilute bath, whose free energy is +21 kJ/mol by ωB97M-V at 1 mol/L, from three waters round each.", "ωB97M-V": 59.3, "PBE0-D3(BJ)": 61.9, "r²SCAN-D4": 53.4, "LC-ωPBE-D3(BJ)": 63.6, "CCSD(T)": 67.3, "ωB97M-V in C-PCM": 66.6}, {"member": "F⁻ with NH₄⁺", "note": "Associative. Its zero leaves out the coming together of F⁻ and NH₄⁺ from a dilute bath, whose free energy is −6 kJ/mol by ωB97M-V at 1 mol/L, from three waters round each. Its record lists a doubt.", "ωB97M-V": 62.6, "PBE0-D3(BJ)": 66.3, "r²SCAN-D4": 60.6, "LC-ωPBE-D3(BJ)": 76.4, "CCSD(T)": 65.1, "ωB97M-V in C-PCM": 51.1}, {"member": "HF₂⁻ with NH₄⁺", "note": "Associative. Its zero leaves out the coming together of HF₂⁻ and NH₄⁺ from a dilute bath, whose free energy is +11 kJ/mol by ωB97M-V at 1 mol/L, from three waters round each.", "ωB97M-V": 48.4, "PBE0-D3(BJ)": 46.8, "r²SCAN-D4": 40.8, "LC-ωPBE-D3(BJ)": 50.5, "CCSD(T)": 55.9, "ωB97M-V in C-PCM": 48.8}, {"member": "HF with HCl", "note": "Associative. Its zero leaves out the coming together of Cl⁻, H₃O⁺ and HF from a dilute bath, whose free energy is +45 kJ/mol by ωB97M-V at 1 mol/L, from three waters round each.", "ωB97M-V": 55.8, "PBE0-D3(BJ)": 59.4, "r²SCAN-D4": 52.6, "LC-ωPBE-D3(BJ)": 61.0, "CCSD(T)": 59.9, "ωB97M-V in C-PCM": 60.8}, {"member": "HF with acetic acid", "note": "Associative. Its zero leaves out the coming together of C₂H₄O₂ and HF from a dilute bath, whose free energy is +5 kJ/mol by ωB97M-V at 1 mol/L, from three waters round each.", "ωB97M-V": 48.8, "PBE0-D3(BJ)": 47.4, "r²SCAN-D4": 39.1, "LC-ωPBE-D3(BJ)": 51.2, "ωB97M-V in C-PCM": 54.8}, {"member": "HF with H₃PO₄", "note": "Associative. Its zero leaves out the coming together of HF and H₃PO₄ from a dilute bath, whose free energy is +3 kJ/mol by ωB97M-V at 1 mol/L, from three waters round each.", "ωB97M-V": 57.2, "PBE0-D3(BJ)": 58.3, "r²SCAN-D4": 48.5, "LC-ωPBE-D3(BJ)": 59.7, "ωB97M-V in C-PCM": 64.8}, {"member": "water, helped by HF", "note": "Associative.", "ωB97M-V": 83.1, "PBE0-D3(BJ)": 78.5, "r²SCAN-D4": 71.3, "LC-ωPBE-D3(BJ)": 81.9, "CCSD(T)": 88.5, "ωB97M-V in C-PCM": 85.7}, {"member": "water, helped by F⁻", "note": "Associative.", "ωB97M-V": 99.8, "PBE0-D3(BJ)": 94.0, "r²SCAN-D4": 83.9, "LC-ωPBE-D3(BJ)": 100.9, "CCSD(T)": 109.4, "ωB97M-V in C-PCM": 93.6}, {"member": "H₃PO₄", "note": "Associative.", "ωB97M-V": 62.3, "PBE0-D3(BJ)": 56.8, "r²SCAN-D4": 52.1, "LC-ωPBE-D3(BJ)": 59.8, "CCSD(T)": 68.3, "ωB97M-V in C-PCM": 61.5}, {"member": "H₃PO₄ with H₃O⁺", "note": "Associative. Its zero leaves out the coming together of H₃PO₄ and H₃O⁺ from a dilute bath, whose free energy is +10 kJ/mol by ωB97M-V at 1 mol/L, from three waters round each.", "ωB97M-V": 62.0, "PBE0-D3(BJ)": 59.7, "r²SCAN-D4": 57.7, "LC-ωPBE-D3(BJ)": 66.7, "ωB97M-V in C-PCM": 70.7}, {"member": "water, helped by H₃PO₄", "note": "Associative.", "ωB97M-V": 78.7, "PBE0-D3(BJ)": 75.7, "r²SCAN-D4": 68.1, "LC-ωPBE-D3(BJ)": 77.4, "ωB97M-V in C-PCM": 94.2}, {"member": "water, helped by H₂PO₄⁻", "note": "Associative.", "ωB97M-V": 59.4, "PBE0-D3(BJ)": 62.7, "r²SCAN-D4": 60.0, "LC-ωPBE-D3(BJ)": 57.9, "ωB97M-V in C-PCM": 59.6}, {"member": "H₂SO₄", "note": "Associative. Its zero leaves out the coming together of HSO₄⁻ and H₃O⁺ from a dilute bath, whose free energy is +21 kJ/mol by ωB97M-V at 1 mol/L, from three waters round each.", "ωB97M-V": 50.1, "PBE0-D3(BJ)": 50.8, "LC-ωPBE-D3(BJ)": 52.8}, {"member": "water, helped by H₂SO₄", "note": "Associative. Its zero leaves out the coming together of HSO₄⁻ and H₃O⁺ from a dilute bath, whose free energy is +13 kJ/mol by ωB97M-V at 1 mol/L, from three waters round each.", "PBE0-D3(BJ)": 65.0, "r²SCAN-D4": 59.1, "LC-ωPBE-D3(BJ)": 66.4, "ωB97M-V in C-PCM": 56.2}, {"member": "HCl", "note": "Associative. Its zero leaves out the coming together of Cl⁻ and H₃O⁺ from a dilute bath, whose free energy is +22 kJ/mol by ωB97M-V at 1 mol/L, from three waters round each.", "ωB97M-V": 71.7, "PBE0-D3(BJ)": 78.8, "r²SCAN-D4": 80.1, "LC-ωPBE-D3(BJ)": 76.2, "CCSD(T)": 70.4, "ωB97M-V in C-PCM": 70.8}, {"member": "NH₃", "note": "Associative.", "ωB97M-V": 110.9, "PBE0-D3(BJ)": 103.7, "r²SCAN-D4": 94.4, "LC-ωPBE-D3(BJ)": 108.2, "CCSD(T)": 119.4, "ωB97M-V in C-PCM": 112.1}, {"member": "water, helped by NH₃", "note": "Associative.", "ωB97M-V": 59.6, "PBE0-D3(BJ)": 64.4, "r²SCAN-D4": 58.0, "LC-ωPBE-D3(BJ)": 65.3, "CCSD(T)": 64.9, "ωB97M-V in C-PCM": 60.3}, {"member": "water, helped by NH₄⁺", "note": "Associative.", "ωB97M-V": 99.5, "PBE0-D3(BJ)": 90.8, "r²SCAN-D4": 77.9, "LC-ωPBE-D3(BJ)": 98.9, "CCSD(T)": 109.6, "ωB97M-V in C-PCM": 108.6}, {"member": "water, helped by ethylenediamine", "note": "Associative.", "ωB97M-V": 51.3, "PBE0-D3(BJ)": 55.9, "r²SCAN-D4": 50.4, "LC-ωPBE-D3(BJ)": 52.1, "ωB97M-V in C-PCM": 54.4}, {"member": "OH⁻ with N(CH₃)₄⁺", "note": "Associative. Its zero leaves out the coming together of C₄H₁₂N⁺ and OH⁻ from a dilute bath, whose free energy is +6 kJ/mol by ωB97M-V at 1 mol/L, from three waters round each.", "ωB97M-V": 49.7, "PBE0-D3(BJ)": 55.8, "r²SCAN-D4": 51.1, "LC-ωPBE-D3(BJ)": 53.1, "ωB97M-V in C-PCM": 48.4}, {"member": "NH₂O⁻", "note": "Associative.", "ωB97M-V": 70.2, "PBE0-D3(BJ)": 81.5, "r²SCAN-D4": 72.9, "LC-ωPBE-D3(BJ)": 78.5, "CCSD(T)": 74.9, "ωB97M-V in C-PCM": 70.1}, {"member": "NH₂OH, by its O", "note": "Associative. Its record lists a doubt.", "ωB97M-V": 75.1, "PBE0-D3(BJ)": 73.4, "r²SCAN-D4": 65.1, "LC-ωPBE-D3(BJ)": 75.2, "CCSD(T)": 78.6, "ωB97M-V in C-PCM": 77.7}, {"member": "HO₂⁻, keeping its O–O bond", "note": "Associative.", "ωB97M-V": 63.4, "PBE0-D3(BJ)": 62.8, "r²SCAN-D4": 55.6, "LC-ωPBE-D3(BJ)": 67.4, "CCSD(T)": 65.6, "ωB97M-V in C-PCM": 61.1}, {"member": "H₂O₂, keeping its O–O bond", "note": "Associative.", "ωB97M-V": 77.3, "PBE0-D3(BJ)": 72.1, "r²SCAN-D4": 61.3, "LC-ωPBE-D3(BJ)": 78.3, "CCSD(T)": 84.4, "ωB97M-V in C-PCM": 78.2}, {"member": "acetic acid", "note": "Associative. Its record lists a doubt.", "ωB97M-V": 69.8, "PBE0-D3(BJ)": 65.5, "r²SCAN-D4": 60.7, "LC-ωPBE-D3(BJ)": 68.6, "ωB97M-V in C-PCM": 76.5}, {"member": "water, helped by acetic acid", "note": "Associative.", "ωB97M-V": 79.1, "PBE0-D3(BJ)": 69.9, "r²SCAN-D4": 62.6, "LC-ωPBE-D3(BJ)": 74.6, "ωB97M-V in C-PCM": 77.1}]}, {"quantity": "the path's highest free energy above the separate reactants at 25 °C, in kJ/mol", "methods_and_checks": ["Each cluster is a free molecule, whose name gives the bond that breaks after a dash, or as atoms 1 and 2 of its SMILES, and one step's rate isn't a film's etch rate. The functionals' values are def2-TZVPD single points by PySCF 2.15.1, in SMD water unless another continuum is named, on B3LYP-D4's structures, which a learned potential proposed, and with B3LYP-D4's vibrations. Any CCSD(T) is Psi4 1.11's DLPNO, with MP2's correction to the basis limit and ωB97M-V's solvation. The separate reactants are the cluster alone, and the etchant with its waters, each at 1 mol/L but for water, which is pure. Every method's barrier is along the path whose top is the lowest found by ωB97M-V, though it may start from a minimum beside that path, and every method's highest free energy is on that same path, which needn't be the lowest by the other methods. These calculations missed their check against measurements. ωB97M-V's barriers are 13 kJ/mol (17%) off on average for molecules in water, and order 49 of 53 clearly different pairs rightly, but its differences are about as far off as the measured ones are large. Against films' etch rates it's 27 kJ/mol (30%) off for Si, Ge and their compounds, and 44 (54%) too low for metals' oxides. It orders only 24 of 35 clear pairs of films rightly, and wrongly makes nitride faster than silica in dilute HF, and Ge slower than Si in H₂O₂.", {"for": ["OH⁻", "H₃O⁺ (hydrolysis)", "water, helped by HF", "water, helped by F⁻", "water, helped by H₃PO₄", "water, helped by H₂PO₄⁻", "water, helped by H₂SO₄", "water, helped by NH₃", "water, helped by NH₄⁺", "water, helped by ethylenediamine", "OH⁻ with N(CH₃)₄⁺", "water, helped by acetic acid"], "about": "Water's own path also runs in such a bath, so a barrier above water's doesn't mean that this etchant slows the step."}, {"for": ["H₃O⁺ (hydrolysis)"], "about": "H₃O⁺ has to stay beside the bond, and one of its own few waters attacks, so its barrier is probably higher than in a bath. "}, {"for": ["two HF", "HF with H₃O⁺", "F⁻ with NH₄⁺", "HF₂⁻ with NH₄⁺", "HF with HCl", "HF with acetic acid", "HF with H₃PO₄", "H₃PO₄ with H₃O⁺", "H₂SO₄", "water, helped by H₂SO₄", "HCl", "OH⁻ with N(CH₃)₄⁺"], "about": "The etchant's parts start together, and the cost of bringing them together from a dilute bath is left out."}], "members": [{"member": "water", "ωB97M-V": 93.1, "PBE0-D3(BJ)": 88.0, "r²SCAN-D4": 80.0, "LC-ωPBE-D3(BJ)": 92.5, "CCSD(T)": 101.2, "ωB97M-V in C-PCM": 98.7}, {"member": "OH⁻", "ωB97M-V": 40.3, "LC-ωPBE-D3(BJ)": 48.3, "CCSD(T)": 43.3, "ωB97M-V in C-PCM": 36.1}, {"member": "H₃O⁺ (hydrolysis)", "PBE0-D3(BJ)": 68.3, "r²SCAN-D4": 64.9, "LC-ωPBE-D3(BJ)": 69.1, "CCSD(T)": 72.2, "ωB97M-V in C-PCM": 64.9}, {"member": "HF", "ωB97M-V": 64.0, "PBE0-D3(BJ)": 66.2, "r²SCAN-D4": 57.3, "LC-ωPBE-D3(BJ)": 68.7, "CCSD(T)": 72.3, "ωB97M-V in C-PCM": 70.6}, {"member": "F⁻", "ωB97M-V": 75.6, "PBE0-D3(BJ)": 72.2, "r²SCAN-D4": 61.9, "LC-ωPBE-D3(BJ)": 82.8, "CCSD(T)": 78.6, "ωB97M-V in C-PCM": 66.3}, {"member": "HF₂⁻", "ωB97M-V": 58.9, "PBE0-D3(BJ)": 58.7, "LC-ωPBE-D3(BJ)": 65.2, "CCSD(T)": 69.6, "ωB97M-V in C-PCM": 56.3}, {"member": "two HF", "ωB97M-V": 55.6, "PBE0-D3(BJ)": 58.3, "r²SCAN-D4": 49.5, "LC-ωPBE-D3(BJ)": 60.2, "CCSD(T)": 64.9, "ωB97M-V in C-PCM": 62.6}, {"member": "H₂F₃⁻", "ωB97M-V": 45.7, "PBE0-D3(BJ)": 54.4, "LC-ωPBE-D3(BJ)": 54.7, "CCSD(T)": 48.3, "ωB97M-V in C-PCM": 51.9}, {"member": "HF with H₃O⁺", "ωB97M-V": 59.3, "PBE0-D3(BJ)": 61.9, "r²SCAN-D4": 53.4, "LC-ωPBE-D3(BJ)": 63.6, "CCSD(T)": 67.3, "ωB97M-V in C-PCM": 66.6}, {"member": "F⁻ with NH₄⁺", "ωB97M-V": 62.6, "PBE0-D3(BJ)": 66.3, "r²SCAN-D4": 60.6, "LC-ωPBE-D3(BJ)": 76.4, "CCSD(T)": 65.1, "ωB97M-V in C-PCM": 51.1}, {"member": "HF₂⁻ with NH₄⁺", "ωB97M-V": 48.4, "PBE0-D3(BJ)": 46.8, "r²SCAN-D4": 40.8, "LC-ωPBE-D3(BJ)": 50.5, "CCSD(T)": 55.9, "ωB97M-V in C-PCM": 48.8}, {"member": "HF with HCl", "ωB97M-V": 55.8, "PBE0-D3(BJ)": 59.4, "r²SCAN-D4": 52.6, "LC-ωPBE-D3(BJ)": 61.0, "CCSD(T)": 59.9, "ωB97M-V in C-PCM": 60.8}, {"member": "HF with acetic acid", "ωB97M-V": 48.8, "PBE0-D3(BJ)": 47.4, "r²SCAN-D4": 39.1, "LC-ωPBE-D3(BJ)": 51.2, "ωB97M-V in C-PCM": 54.8}, {"member": "HF with H₃PO₄", "ωB97M-V": 57.2, "PBE0-D3(BJ)": 58.3, "r²SCAN-D4": 48.5, "LC-ωPBE-D3(BJ)": 59.7, "ωB97M-V in C-PCM": 64.8}, {"member": "water, helped by HF", "ωB97M-V": 83.1, "PBE0-D3(BJ)": 78.5, "r²SCAN-D4": 71.3, "LC-ωPBE-D3(BJ)": 81.9, "CCSD(T)": 88.5, "ωB97M-V in C-PCM": 85.7}, {"member": "water, helped by F⁻", "ωB97M-V": 99.8, "PBE0-D3(BJ)": 94.0, "r²SCAN-D4": 83.9, "LC-ωPBE-D3(BJ)": 100.9, "CCSD(T)": 109.4, "ωB97M-V in C-PCM": 93.6}, {"member": "H₃PO₄", "ωB97M-V": 62.3, "PBE0-D3(BJ)": 56.8, "r²SCAN-D4": 52.1, "LC-ωPBE-D3(BJ)": 59.8, "CCSD(T)": 68.3, "ωB97M-V in C-PCM": 61.5}, {"member": "H₃PO₄ with H₃O⁺", "ωB97M-V": 62.0, "PBE0-D3(BJ)": 59.7, "r²SCAN-D4": 57.7, "LC-ωPBE-D3(BJ)": 66.7, "ωB97M-V in C-PCM": 70.7}, {"member": "water, helped by H₃PO₄", "ωB97M-V": 78.7, "PBE0-D3(BJ)": 75.7, "r²SCAN-D4": 68.1, "LC-ωPBE-D3(BJ)": 77.4, "ωB97M-V in C-PCM": 94.2}, {"member": "water, helped by H₂PO₄⁻", "ωB97M-V": 59.4, "PBE0-D3(BJ)": 56.9, "r²SCAN-D4": 53.2, "LC-ωPBE-D3(BJ)": 57.9, "ωB97M-V in C-PCM": 53.7}, {"member": "H₂SO₄", "ωB97M-V": 50.1, "PBE0-D3(BJ)": 50.8, "LC-ωPBE-D3(BJ)": 52.8}, {"member": "water, helped by H₂SO₄", "PBE0-D3(BJ)": 65.0, "r²SCAN-D4": 59.1, "LC-ωPBE-D3(BJ)": 66.4, "ωB97M-V in C-PCM": 56.2}, {"member": "HCl", "ωB97M-V": 71.7, "PBE0-D3(BJ)": 78.8, "r²SCAN-D4": 80.1, "LC-ωPBE-D3(BJ)": 76.2, "CCSD(T)": 70.4, "ωB97M-V in C-PCM": 70.8}, {"member": "NH₃", "ωB97M-V": 110.9, "PBE0-D3(BJ)": 103.7, "r²SCAN-D4": 94.4, "LC-ωPBE-D3(BJ)": 108.2, "CCSD(T)": 119.4, "ωB97M-V in C-PCM": 112.1}, {"member": "water, helped by NH₃", "ωB97M-V": 59.6, "PBE0-D3(BJ)": 64.4, "r²SCAN-D4": 58.0, "LC-ωPBE-D3(BJ)": 65.3, "CCSD(T)": 64.9, "ωB97M-V in C-PCM": 60.3}, {"member": "water, helped by NH₄⁺", "ωB97M-V": 99.5, "PBE0-D3(BJ)": 90.8, "r²SCAN-D4": 77.9, "LC-ωPBE-D3(BJ)": 98.9, "CCSD(T)": 109.6, "ωB97M-V in C-PCM": 108.6}, {"member": "water, helped by ethylenediamine", "ωB97M-V": 51.3, "PBE0-D3(BJ)": 50.4, "r²SCAN-D4": 41.4, "LC-ωPBE-D3(BJ)": 51.8, "ωB97M-V in C-PCM": 54.4}, {"member": "OH⁻ with N(CH₃)₄⁺", "ωB97M-V": 32.2, "PBE0-D3(BJ)": 36.6, "r²SCAN-D4": 29.3, "LC-ωPBE-D3(BJ)": 40.3, "ωB97M-V in C-PCM": 24.4}, {"member": "NH₂O⁻", "ωB97M-V": 48.3, "PBE0-D3(BJ)": 54.6, "r²SCAN-D4": 46.5, "LC-ωPBE-D3(BJ)": 58.1, "CCSD(T)": 53.7, "ωB97M-V in C-PCM": 41.4}, {"member": "NH₂OH, by its O", "ωB97M-V": 75.1, "PBE0-D3(BJ)": 73.4, "r²SCAN-D4": 65.1, "LC-ωPBE-D3(BJ)": 75.2, "CCSD(T)": 78.6, "ωB97M-V in C-PCM": 77.7}, {"member": "HO₂⁻, keeping its O–O bond", "ωB97M-V": 63.4, "PBE0-D3(BJ)": 61.2, "r²SCAN-D4": 51.4, "LC-ωPBE-D3(BJ)": 67.4, "CCSD(T)": 65.6, "ωB97M-V in C-PCM": 58.3}, {"member": "H₂O₂, keeping its O–O bond", "ωB97M-V": 77.3, "PBE0-D3(BJ)": 72.1, "r²SCAN-D4": 61.3, "LC-ωPBE-D3(BJ)": 78.3, "CCSD(T)": 84.4, "ωB97M-V in C-PCM": 78.2}, {"member": "acetic acid", "ωB97M-V": 69.8, "PBE0-D3(BJ)": 65.5, "r²SCAN-D4": 60.7, "LC-ωPBE-D3(BJ)": 68.6, "ωB97M-V in C-PCM": 76.5}, {"member": "water, helped by acetic acid", "ωB97M-V": 79.1, "PBE0-D3(BJ)": 69.9, "r²SCAN-D4": 62.6, "LC-ωPBE-D3(BJ)": 74.6, "ωB97M-V in C-PCM": 77.1}]}, {"quantity": "the free energy of the whole reaction with the neutral reagent, between separate molecules with no explicit water at 25 °C, in kJ/mol", "methods_and_checks": ["Each cluster is a free molecule, whose name gives the bond that breaks after a dash, or as atoms 1 and 2 of its SMILES, and one step's rate isn't a film's etch rate. The functionals' values are def2-TZVPD single points by PySCF 2.15.1, in SMD water unless another continuum is named, on B3LYP-D4's structures, which a learned potential proposed, and with B3LYP-D4's vibrations. Any CCSD(T) is Psi4 1.11's DLPNO, with MP2's correction to the basis limit and ωB97M-V's solvation. The separate reactants are the cluster alone, and the etchant with its waters, each at 1 mol/L but for water, which is pure.", "Against eight measured equilibria, ωB97M-V's net reactions are 28 kJ/mol (109%) too favourable for the four in which HF replaces a borate's OH, and 6 (47%) off on average for the rest.", {"for": ["HF"], "about": "Against the NBS tables (Wagman et al., J. Phys. Chem. Ref. Data 11, Suppl. 2, 1982), ωB97M-V in SMD hydrates a lone HF 14 kJ/mol (43%) too weakly, and a water 4 kJ/mol (16%) too strongly, which by itself makes the side with HF too high."}], "members": [{"member": "HF", "ωB97M-V": -34.2, "PBE0-D3(BJ)": -32.8, "r²SCAN-D4": -36.2, "LC-ωPBE-D3(BJ)": -33.0, "CCSD(T)": -35.1, "ωB97M-V in C-PCM": -31.8}, {"member": "H₃PO₄", "ωB97M-V": 7.4, "PBE0-D3(BJ)": 7.0, "r²SCAN-D4": 8.4, "LC-ωPBE-D3(BJ)": 5.6, "CCSD(T)": 5.8, "ωB97M-V in C-PCM": 5.6}, {"member": "H₂SO₄", "ωB97M-V": 14.4, "PBE0-D3(BJ)": 14.3, "r²SCAN-D4": 15.1, "LC-ωPBE-D3(BJ)": 12.9, "CCSD(T)": 13.0, "ωB97M-V in C-PCM": 14.3}, {"member": "HCl", "ωB97M-V": 9.7, "PBE0-D3(BJ)": 4.7, "r²SCAN-D4": 9.4, "LC-ωPBE-D3(BJ)": 8.0, "CCSD(T)": 10.3, "ωB97M-V in C-PCM": 15.2}, {"member": "NH₃", "ωB97M-V": 44.4, "PBE0-D3(BJ)": 42.2, "r²SCAN-D4": 47.3, "LC-ωPBE-D3(BJ)": 41.1, "CCSD(T)": 44.9, "ωB97M-V in C-PCM": 50.0}, {"member": "NH₂OH, by its O", "ωB97M-V": 14.0, "PBE0-D3(BJ)": 15.6, "r²SCAN-D4": 13.9, "LC-ωPBE-D3(BJ)": 15.7, "CCSD(T)": 12.8, "ωB97M-V in C-PCM": 16.9}, {"member": "H₂O₂, keeping its O–O bond", "ωB97M-V": 23.8, "PBE0-D3(BJ)": 25.2, "r²SCAN-D4": 21.8, "LC-ωPBE-D3(BJ)": 26.2, "CCSD(T)": 22.7, "ωB97M-V in C-PCM": 22.8}, {"member": "acetic acid", "ωB97M-V": 23.3, "PBE0-D3(BJ)": 24.9, "r²SCAN-D4": 24.7, "LC-ωPBE-D3(BJ)": 24.1, "CCSD(T)": 22.6, "ωB97M-V in C-PCM": 23.3}], "agreement": {"margin": 4.0, "all methods": {"on_each_member's_sign": {"agree": 8, "disagree": 0}, "on_each_pair's_order": {"agree": 23, "disagree": 0, "too_close_to_tell": 5}}, "PBE0-D3(BJ) against ωB97M-V": {"on_each_member's_sign": {"agree": 8, "disagree": 0}, "on_each_pair's_order": {"agree": 25, "disagree": 0, "too_close_to_tell": 3}, "mean_difference": -0.212, "mean_absolute_difference_as_percent_of_the_mean_size": 8.0, "mean_absolute_difference_in_changes_between_members_as_percent_of_their_mean_size": 10.7}, "r²SCAN-D4 against ωB97M-V": {"on_each_member's_sign": {"agree": 8, "disagree": 0}, "on_each_pair's_order": {"agree": 25, "disagree": 0, "too_close_to_tell": 3}, "mean_difference": 0.2, "mean_absolute_difference_as_percent_of_the_mean_size": 6.1, "mean_absolute_difference_in_changes_between_members_as_percent_of_their_mean_size": 8.3}, "LC-ωPBE-D3(BJ) against ωB97M-V": {"on_each_member's_sign": {"agree": 8, "disagree": 0}, "on_each_pair's_order": {"agree": 25, "disagree": 0, "too_close_to_tell": 3}, "mean_difference": -0.275, "mean_absolute_difference_as_percent_of_the_mean_size": 8.4, "mean_absolute_difference_in_changes_between_members_as_percent_of_their_mean_size": 10.2}, "CCSD(T) against ωB97M-V": {"on_each_member's_sign": {"agree": 8, "disagree": 0}, "on_each_pair's_order": {"agree": 23, "disagree": 0, "too_close_to_tell": 5}, "mean_difference": -0.725, "mean_absolute_difference_as_percent_of_the_mean_size": 4.7, "mean_absolute_difference_in_changes_between_members_as_percent_of_their_mean_size": 4.0}, "ωB97M-V in C-PCM against ωB97M-V": {"on_each_member's_sign": {"agree": 8, "disagree": 0}, "on_each_pair's_order": {"agree": 23, "disagree": 0, "too_close_to_tell": 5}, "mean_difference": 1.69, "mean_absolute_difference_as_percent_of_the_mean_size": 11.3, "mean_absolute_difference_in_changes_between_members_as_percent_of_their_mean_size": 14.2}}}]}